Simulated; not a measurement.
{"formula": "MgF2", "space_group": "P4_2/mnm", "property": "a first look at the mean thermal expansion and, from orthorhombic up, each axis's", "method": {"name": "quasi-harmonic phonons in a learned potential, starting from the crystal as relaxed in r²SCAN", "program": "the learned potential PET-MAD", "settings": {"potential": "PET-MAD"}, "run_in": "PET-MAD", "by_quantity": ["bulk modulus: PET-MAD, Reuss's bound at 300 K, on a structure that the potential relaxed and DFT didn't", "Grüneisen parameter: PET-MAD, quasi-harmonic to first order, on a structure that the potential relaxed and DFT didn't, at 300 K", "heat capacity: PET-MAD, quasi-harmonic to first order, at constant pressure, on a structure that the potential relaxed and DFT didn't, at 300 K", "linear thermal expansion: PET-MAD, quasi-harmonic to first order, on a structure that the potential relaxed and DFT didn't, at 300 K; a mean over directions", "mean linear thermal expansion: PET-MAD, quasi-harmonic to first order, on a structure that the potential relaxed and DFT didn't; a mean over directions"], "in_general": "The potential, not DFT, relaxes the crystal, whose phonons are calculated with it pulled and pushed. Grüneisen's relation gives the expansion, at the volume of 0 K. A potential's phonons can change erratically with strain. Which axis expands most is often wrong. The potential gives the forces and stresses. Our own scripts relax the crystal and take its compliance and force constants by finite differences, phonopy interpolates those, and the scripts sum over the modes.", "caveats": ["This first-order formula was chosen here over the full quasi-harmonic one because it matched measured expansions better, and this crystal may have been among those compared."]}, "caution": "Some of these results are doubtful; see the notes after them.", "values": {"mean_linear_thermal_expansion_at_300_K_by_a_learned_potential_in_10⁻⁶/K": 10.2, "mean_linear_thermal_expansion_from_300_to_1000_K_by_a_learned_potential_in_10⁻⁶/K": 12.6, "mean_Grüneisen_parameter_at_300_K_by_a_learned_potential": 1.0, "thermal_pressure_coefficient_at_300_K_by_a_learned_potential_in_MPa/K": 3.07, "Reuss_bulk_modulus_at_300_K_by_a_learned_potential_in_GPa": "98.2 (and 105.9 at 0 K without vibrations)", "heat_capacity_at_constant_pressure_at_300_K_by_a_learned_potential_in_J/(K·mol_of_atoms)": 20.3, "thermal_expansion_along_a_at_300_K_by_a_learned_potential_in_10⁻⁶/K": 7.8, "thermal_expansion_along_b_at_300_K_by_a_learned_potential_in_10⁻⁶/K": 7.8, "thermal_expansion_along_c_at_300_K_by_a_learned_potential_in_10⁻⁶/K": 15.1}, "structure": {"cell": {"a": 4.622, "c": 3.047}, "sites": [["Mg", "2a", 0, 0, 0], ["F", "4f", 0.3029, 0.3029, 0]], "relaxed_in": "r²SCAN", "starting_structure": "a measured one from the Crystallography Open Database"}, "notes_on_the_results": {"notes": ["Thermal expansion, quasi-harmonic to first order, in the learned potential PET-MAD, which learned r²SCAN. The potential itself relaxed the crystal, to 10.80 Å³ per atom, and every value here is for that structure, which DFT didn't relax. The phonons are on a dense mesh, with the crystal pulled and pushed a little. The axes are those of its cell in P4_2/mnm, with a = 4.62 and c = 3.04 Å. The values along them are very unsure: the length of our pulls alone can part two equivalent directions by 10 × 10⁻⁶/K, as it did when hcp Zr was treated as orthorhombic. It leaves out electrons, spins, defects, melting and other changes of phase, and any anharmonicity beyond the modes' shift with strain.", "At 300 K the mean linear coefficient is 10.2 × 10⁻⁶/K: 7.8 across c and 15.1 along c. The mean coefficient is 1.9 at 100 K, 7.3 at 200 K, 11.6 at 400 K, 12.4 at 500 K, 13.1 at 700 K and 13.5 at 1000 K, and averages 12.6 from 300 to 1000 K. The modes and the stiffness are kept as at 0 K, so a real crystal's coefficient usually rises further when hot.", "At 300 K the coefficient is the mean Grüneisen parameter, 1.00, times the heat capacity, 3.06 J/(K cm³), over three times the bulk modulus, 100.3 GPa by Reuss's bound, all at the volume that zero-point motion gives at 0 K. The first two multiply to the thermal pressure coefficient, by which the pressure rises at fixed volume: 3.07 MPa/K.", "The lowest third of the modes, at 182 cm⁻¹ on average and with 74% of their kinetic energy on F, have a Grüneisen parameter of 0.18, and add 0.7 × 10⁻⁶/K to the mean coefficient. For the middle third (323 cm⁻¹, 69% on F) those are 1.28 and 4.4, and for the highest (471 cm⁻¹, 57% on F) 1.83 and 5.1.", "If the cell were held, the thermal pressure would grow by 2.72 across c and 3.98 along c, in MPa/K. The compliances that turn that into strain, at the volume of 0 K, are S₁₁ + S₁₂ = 5.21, S₁₃ = −1.62 and S₃₃ = 6.02 per TPa.", "Zero-point motion changes the static crystal's volume by +1.18%, and warming to 300 K by a further +0.42%. That takes the bulk modulus from the static crystal's 105.9 GPa to 98.2. The heat capacity at 300 K is 20.1 J/(K·mol of atoms) at constant volume, and 20.3 at constant pressure."], "on_the_method": {"caveats": ["The phonons are on a dense mesh, with the crystal pulled and pushed a little. The axes are those of its cell in P4_2/mnm, with a = 4.62 and c = 3.04 Å. The values along them are very unsure: the length of our pulls alone can part two equivalent directions by 10 × 10⁻⁶/K, as it did when hcp Zr was treated as orthorhombic. It leaves out electrons, spins, defects, melting and other changes of phase, and any anharmonicity beyond the modes' shift with strain."]}}, "run_times": {"this_calculation": ["The learned potential PET-MAD, relaxation (6 atoms): 14 s on 4 vCPUs (AMD EPYC).", "The learned potential PET-MAD, relaxation, and quasi-harmonic phonons in supercells (6-atom unit cell): 2.0 min on 4 vCPUs (AMD EPYC).", "Together these used 8.8 vCPU-minutes."]}}